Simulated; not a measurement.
{"reaction": "SbPh3 → SbPh2 + Ph", "what": "Loss of Ph from triphenylantimony as a radical, in the gas", "ligands": {"Ph": "phenyl"}, "about": "Each species is calculated as one uncharged molecule in vacuum, in its lowest form found, whatever its form in a real solid, liquid or vapour. Molecules are chosen to fill series, and some have never been made.", "series": ["Loss of Ph from MPh3 as a radical, in the gas", "Loss of X from SbX3 as a radical, in the gas", "Loss of Ph from SbPhZ2 as a radical, in the gas"], "method": {"program": "The DFT code, in Gaussian basis sets, with all electrons and scalar relativity (X2C).", "structures": "Shapes, conformers and spins were searched with the learned potential OrbMol-v2. The lowest few of each spin were then relaxed in PBE0-D3(BJ), which also gave the harmonic vibrations. That used x2c-TZVPPall on C and H, and the energies' basis on other atoms.", "energies": "Single points on those structures, each with a search for lower electronic states, in x2c-TZVPPall (quadruple zeta from K on) with added diffuse functions, and with no counterpoise correction. Open shells are unrestricted, and so is a singlet where that lowers it. Each species has the spin that is lowest in ωB97M-V, which is the main method. ωB97M(2) is a double hybrid.", "CCSD(T)": "On restricted Hartree–Fock orbitals, in x2c-TZVPPall, plus MP2's change on going to x2c-QZVPPall with added diffuse functions. Hf to Hg instead have cc-pwCVTZ-PP and cc-pwCVQZ-PP, with core potentials. The valence is correlated, with any shells just under it, and the rest is frozen. It isn't extrapolated to a complete basis.", "thermal_terms": "An ideal gas at 1 bar, of rigid rotors with PBE0-D3(BJ)'s unscaled harmonic vibrations. The entropy of modes under about 100 cm⁻¹ is damped by Grimme's formula. Only one conformer counts, so entropies and free energies of floppy molecules are rough. All the methods share these terms, and the spin–orbit shift.", "charges_and_bond_orders": "Intrinsic charges and spin populations come from the DFT code's own form of intrinsic atomic orbitals, and bond orders are Wiberg–Mayer indices in similar orbitals.", "spin_orbit_coupling": "Its shift is that of self-consistent two-component PBE0, in a triple-zeta basis with spin–orbit core potentials on heavy atoms. A light degenerate radical has its first-order lowering instead, and a free F, Cl or Br atom has its hydride's shift plus that lowering (an atom's from the DFT code's built-in PBE atom)."}, "check_against_measurements": "This reaction counts as unchecked, as the check had too few cases like it. On 36 measured main-group bond enthalpies (nearly all to H, halogens or alkyls, and none of them to Ga or In), ωB97M-V is off by a mean of 10 kJ/mol (3.1%), and passes the marks that were set beforehand.", "check_of_the_search": "Of 139 random reactions that were searched again, with 2.5 times the effort and other random starts, 0 of 263 species and 2 of 32 saddles came out over 4 kJ/mol lower. The largest fall in a barrier was 41 kJ/mol (13%). The reaction enthalpies moved by a mean of 0.1 kJ/mol (0.04%). That leaves out 1 whose repeat hadn't ended.", "products_less_reactants": {"enthalpy_at_298_K_kJ_per_mol": {"ωB97M-V": 289.8, "PBE0-D3(BJ)": 280.9, "r²SCAN-D4": 259.9, "ωB97M(2)": 300.1, "CCSD(T)": 292.4}, "agreement": "The 5 values agree on its sign. They span 40 kJ/mol, or 14% of ωB97M-V's.", "its_parts_kJ_per_mol": {"ωB97M-V electronic energy": 299.9, "spin–orbit shift": -0.8, "PBE0-D3(BJ) zero-point energy": -8.9, "heating to 298 K": -0.5}, "PBE0-D3(BJ)_entropy_at_298_K_J_per_mol_K": 198, "ωB97M-V_Gibbs_energy_at_1_bar_kJ_per_mol": {"298 K": 231, "500 K": 188, "700 K": 146}, "D3(BJ)_dispersion's_part_of_PBE0's_value_kJ_per_mol": 24.5}, "the_broken_bond_in_PBE0-D3(BJ)": {"ligand": "Ph", "distances_Å": {"Sb–C": 2.147}, "bond_order": 0.9, "relaxed_force_constant_N_per_m": 218, "ligand's_intrinsic_charge_e": -0.24, "ligand's_Bader_charge_e": -0.38, "electronic_energy_to_part_the_unrelaxed_fragments_kJ_per_mol": 304, "their_relaxation_afterwards_kJ_per_mol": {"the rest": -4, "the ligand": -10}}, "ceilings_on_the_rate": {"method": "A rough ceiling, as no path was searched: the equilibrium constant, times the rate at which the two products would rejoin if every collision of hard spheres 5 Å across did so, and at most kT/h. A barrier to rejoining, a change of spin or the need to line up makes the real rate lower, perhaps by powers of ten. It's the forward rate alone, in the high-pressure limit, so a small molecule at a reactor's pressure can be far slower, and a surface far faster. The rates aren't checked against measurements, and an error of 10 kJ/mol changes one 8-fold at 300 °C. The methods share their entropies, whose error can be tenfold too, and isn't in the spread.", "200 °C": {"log10_of_the_rate_per_s": {"ωB97M-V": -11.7, "PBE0-D3(BJ)": -10.7, "r²SCAN-D4": -8.4, "ωB97M(2)": -12.9, "CCSD(T)": -12.0}, "spread_across_methods_in_powers_of_ten": 4.4, "in_ωB97M-V": {"set_by": "the products' parting", "ΔH_kJ_per_mol": 288, "log10_of_the_prefactor_of_exp(−ΔH/RT)_per_s": 20.1}}, "300 °C": {"log10_of_the_rate_per_s": {"ωB97M-V": -6.1, "PBE0-D3(BJ)": -5.3, "r²SCAN-D4": -3.4, "ωB97M(2)": -7.0, "CCSD(T)": -6.3}, "spread_across_methods_in_powers_of_ten": 3.7, "in_ωB97M-V": {"set_by": "the products' parting", "ΔH_kJ_per_mol": 287, "log10_of_the_prefactor_of_exp(−ΔH/RT)_per_s": 20.0}}, "400 °C": {"log10_of_the_rate_per_s": {"ωB97M-V": -2.2, "PBE0-D3(BJ)": -1.5, "r²SCAN-D4": 0.2, "ωB97M(2)": -3.0, "CCSD(T)": -2.4}, "spread_across_methods_in_powers_of_ten": 3.1, "in_ωB97M-V": {"set_by": "the products' parting", "ΔH_kJ_per_mol": 285, "log10_of_the_prefactor_of_exp(−ΔH/RT)_per_s": 20.0}}}, "species": [{"species": "SbPh3", "name": "triphenylantimony", "formula": "C18H15Sb", "spin": "singlet", "starts_relaxed": {"by the learned potential": 32, "by DFT, until clearly higher": 1}, "in_PBE0-D3(BJ)": {"bonds_to_the_centre": [{"ligand": "Ph", "count": 3, "distances_Å": {"Sb–C": 2.146}, "bond_order": 0.9, "relaxed_force_constant_N_per_m": 218, "ligand's_intrinsic_charge_e": -0.24}], "angles_degrees": {"C–Sb–C": [96]}, "centre's_charge_e": {"intrinsic": 0.72, "Bader": 1.14}, "dipole_moment_D": 1.03, "highest_filled_level_eV": -6.47, "orbital_gap_eV": 5.74, "zero_point_energy_kJ_per_mol": 714.3, "entropy_at_298_K_J_per_mol_K": 547, "strongest_harmonic_infrared_bands_[cm⁻¹,km/mol]": [[721, 96], [754, 84], [1102, 38], [3199, 46], [3211, 80]], "atoms_Å": "Sb 0.000 0.000 0.000; C 2.698 1.351 -0.517; C 3.787 2.185 -0.312; C 3.863 2.953 0.841; C 2.849 2.884 1.783; C 1.756 2.054 1.573; C 1.669 1.283 0.418; H 2.655 0.749 -1.420; H 4.579 2.232 -1.050; H 4.715 3.603 1.005; H 2.905 3.480 2.687; H 0.967 2.010 2.315; C -2.367 1.093 -1.609; C -3.183 2.021 -2.240; C -2.816 3.359 -2.270; C -1.634 3.763 -1.667; C -0.822 2.834 -1.030; C -1.184 1.491 -0.991; H -2.663 0.049 -1.599; H -4.104 1.699 -2.712; H -3.449 4.085 -2.765; H -1.342 4.806 -1.691; H 0.097 3.162 -0.559; C -0.569 -0.662 2.936; C -1.121 -0.547 4.203; C -2.050 0.449 4.466; C -2.422 1.328 3.460; C -1.863 1.217 2.194; C -0.929 0.223 1.921; H 0.152 -1.450 2.742; H -0.829 -1.240 4.984; H -2.486 0.537 5.454; H -3.150 2.105 3.660; H -2.157 1.913 1.417"}}, {"species": "SbPh2", "name": "diphenylantimony", "formula": "C12H10Sb", "spin": "doublet", "⟨S²⟩_in_ωB97M-V": 0.758, "starts_relaxed": {"by the learned potential": 32, "by DFT, until clearly higher": 2}, "in_PBE0-D3(BJ)": {"bonds_to_the_centre": [{"ligand": "Ph", "count": 2, "distances_Å": {"Sb–C": 2.135}, "bond_order": 0.96, "relaxed_force_constant_N_per_m": 218, "ligand's_intrinsic_charge_e": -0.23}], "angles_degrees": {"C–Sb–C": [97]}, "centre's_charge_e": {"intrinsic": 0.47, "Bader": 0.77}, "centre's_intrinsic_spin_population": 0.92, "dipole_moment_D": 1.03, "highest_filled_level_eV": -5.42, "orbital_gap_eV": 2.71, "zero_point_energy_kJ_per_mol": 474.9, "entropy_at_298_K_J_per_mol_K": 457, "strongest_harmonic_infrared_bands_[cm⁻¹,km/mol]": [[717, 73], [750, 64], [1470, 22], [3200, 40], [3212, 45]], "atoms_Å": "Sb 0.000 0.000 0.000; C 1.037 -2.938 0.052; C 0.973 -4.306 -0.164; C -0.191 -4.881 -0.656; C -1.289 -4.081 -0.936; C -1.223 -2.713 -0.722; C -0.062 -2.123 -0.220; H 1.953 -2.504 0.436; H 1.835 -4.926 0.050; H -0.240 -5.950 -0.823; H -2.200 -4.524 -1.321; H -2.091 -2.100 -0.945; C 1.252 -0.942 2.698; C 2.044 -0.828 3.830; C 2.854 0.285 4.007; C 2.864 1.288 3.049; C 2.070 1.175 1.917; C 1.258 0.056 1.723; H 0.623 -1.816 2.575; H 2.027 -1.611 4.579; H 3.473 0.372 4.892; H 3.494 2.159 3.181; H 2.091 1.967 1.176"}}, {"species": "Ph", "name": "phenyl radical", "formula": "C6H5", "smiles": "[c]1ccccc1", "spin": "doublet", "⟨S²⟩_in_ωB97M-V": 0.759}], "run_times": ["search over shapes, conformers and spins, with the learned potential OrbMol-v2, 3 runs (11 to 34 atoms): 17 to 271 s each on 4 vCPUs (AMD EPYC).", "PBE0-D3(BJ) relaxations and vibrations, in the DFT code, 2 runs (23 to 34 atoms): 364 to 392 s each on 16 vCPUs (AMD EPYC).", "single points in four functionals, with PBE0's charges and bond orders, in the DFT code, 2 runs (23 to 34 atoms): 138 to 280 s each on 16 vCPUs (AMD EPYC).", "PBE0-D3(BJ) relaxations and vibrations, in the DFT code (11 atoms): 28 s on 4 vCPUs (AMD EPYC).", "single points in four functionals, with PBE0's charges and bond orders, in the DFT code (11 atoms): 41 s on 4 vCPUs (AMD EPYC).", "PBE0 single points without and with spin–orbit coupling, in the DFT code (34 atoms): 38 s on 16 vCPUs (AMD EPYC).", "CCSD(T) in a triple-zeta basis, and MP2 in a quadruple-zeta one, in the DFT code, 2 runs (23 to 34 atoms): 107 to 108 s each on one H200.", "PBE0 single points without and with spin–orbit coupling, in the DFT code (23 atoms): 184 s on 8 vCPUs (AMD EPYC).", "PBE0 single points without and with spin–orbit coupling, in the DFT code (11 atoms): 17 s on 4 vCPUs (AMD EPYC).", "CCSD(T) in a triple-zeta basis, and MP2 in a quadruple-zeta one, in the DFT code (11 atoms): 76 s on 16 vCPUs (AMD EPYC).", "PBE0-D3(BJ) single points of the two unrelaxed fragments, in the DFT code (23 atoms): 18 s on 16 vCPUs (AMD EPYC)."]}